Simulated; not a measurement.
{"formula": "TiNbFe4", "space_group": "F-43m", "property": "optical response and colour of a metal", "method": {"name": "r²SCAN", "program": "dft", "known_error": "In our tests on 21 metals, its reflectance near 633 nm missed the measured one by 4 percentage points in the median, but by 19 to 28 in copper, TiN and AuAl₂, and in an earlier test by 38 in VN."}, "notes": ["The spectrum is that of independent particles, without local fields or spin–orbit coupling. The free electrons' damping isn't calculated, but taken as 0.1 eV. The transitions between bands are smeared by 0.1 eV, and their lifetimes, which would smooth peaks and dips, are left out.", "A reflectance is a flat surface's at normal incidence, and the colour is that of its mirror reflection in daylight. They and ε are means over polarisations. The film is free-standing and has that mean ε, and the sunlight is AM1.5G. The sphere is far smaller than the wavelength, and a value for a range is a mean over photon energy.", "These are the figures of the magnetic order that is given, and can change much with that order. The plasma energy and colour can be far off if the moments are false.", "The lowest plasmon is taken as the first energy at which ε₁ rises through zero with an ε₂ under 2, or under 5 if that zero is sharp. The strongest peak of energy loss can lie far higher. Over 8 eV ε₁ often grazes zero, so the plasmon can be many eV wide, and another zero could have counted. Its energy hasn't been tested against measurement.", "The remaining notes are on the crystal's structure and ground state.", "r²SCAN puts the magnetic metals Cr, Fe and Co too low in energy beside many of their compounds, so one that has been made can seem unstable, most of all where that element is among its competing phases.", "r²SCAN can give a metal moments that are too large, or that the real one lacks, and can choose the wrong order."], "caution": "The crystal's structure or ground state is in some doubt; see the notes after the results.", "values": {"unscreened_plasma_energy_of_free_electrons_eV": 3.52, "lowest_plasmon_eV": 9.68, "interband_onset_eV": null, "reflectance_percent": {"450 nm": 54, "550 nm": 59, "633 nm": 61, "650 nm": 62}, "permittivity_at_633_nm": {"ε1": -1.4, "ε2": 31}, "interband_ε2": {"0.5 eV": 56, "0.75 eV": 41, "1 eV": 40, "1.25 eV": 38, "1.5 eV": 35, "2 eV": 29, "3 eV": 20, "5 eV": 8.3}, "plasmonic_quality_−ε1/ε2_at_633_nm": 0.05, "colour_CIELAB": {"L*": 81, "a*": -1, "b*": 4, "C*": 4}, "sunlight_absorbed_by_an_opaque_piece_percent": 40, "daylight_through_a_10_nm_film_percent": 16, "absorption_of_a_small_sphere_in_water_um2_per_um3": {"400 to 700 nm": 11, "700 to 1350 nm": 3.4}, "mean_interband_ε2_from_800_to_2500_nm": 40}, "structure": {"cell": {"a": 6.853}, "sites": [["Ti", "4a", 0, 0, 0], ["Nb", "4c", 0.25, 0.25, 0.25], ["Fe", "16e", 0.6252, 0.6252, 0.6252]], "relaxed_in": "r²SCAN", "starting_structure": "a calculated one from the Alexandria database"}, "ground_state": {"method": "r²SCAN", "program": "dft", "energy_above_hull_meV_per_atom": 15, "magnetic_order": "ferrimagnetic"}, "notes_on_the_results": {"notes": ["The mean ε₁ first rises through zero at 0.65 eV, but with an ε₂ of 47 that is too damped to count as a plasmon. The lowest zero that is sharp, or has little loss, is the plasmon at 9.68 eV.", "The mean ε₂ of the transitions between bands is already over 1 at 0.3 eV, the lowest energy that is looked at, so no onset is given. A clear window, in which it stays under 1 just above the plasmon, is looked for only where the plasmon lies under 5 eV.", "The absorption of a small sphere of it in water has no strong, clear peak between 0.5 and 5 eV, but rises to 49 μm² per μm³ by 5 eV. The sphere's plasmon needs ε₁ near −3.5 and a small ε₂.", "The remaining notes are on the crystal's structure and ground state.", "Learned potentials relaxed some other structures of this formula and put them higher, and DFT didn't calculate them, so one may still be lower."]}, "run_times": {"this_property": ["r²SCAN single point with independent-particle optics (6 atoms, 10×10×10 k-mesh, 107 bands, k·p interpolation between the k-points, spin-polarised): 82 s on 4 vCPUs (AMD EPYC)."]}}